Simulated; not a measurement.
{"formula": "Li2Pt(IO3)6", "space_group": "P3", "property": "point defect", "of": {"defect": "interstitial O"}, "method": {"name": "HSE06 supercell at one k-point, with the atoms held where r²SCAN left them after a search in PBEsol, and corrected for its size", "program": "VASP 6.6.1, with our DFT code for the band gap and the permittivities, and pydefect 0.10.1 for the correction"}, "notes": ["Charges from +2 to −2 were calculated, in a supercell of 81 atoms whose images lie 10.7 Å apart. There, at one mean-value k-point, away from Γ, VASP relaxed 17 defect structures with PBEsol, and then, with r²SCAN, the best at each charge that the defect held. A relaxation stops, often at its first step in the second functional, once it is predicted to gain under 4 meV more in the first or 8 meV in the second, and that gain is counted. One that runs out of steps may have up to 50 meV left. The size correction (after Kumagai and Oba) uses a static permittivity of 7.0 to 9.1 by axis.", "Each charge's spin was chosen at a k-point that splits degenerate levels, and in PBEsol unless another came close there, so a higher one may be the true one. Only its likeliest places were calculated, so a lower one may have been missed. Only the nearest neighbours are listed, so longer bonds may be left out.", "In such a compound of Pt, HSE06's gap may be too wide as well as too narrow, and the levels' depths err with it.", "The remaining notes are on the crystal's structure and ground state.", "In our tests on compounds of Rh, Ir, Pd, Pt or Au with oxygen or a halogen, the gap in r²SCAN was typically 30 to 50% narrower than HSE06's, which may itself be too wide."], "caution": "Some of these results are doubtful; see the notes after them.", "structure": {"cell": {"a": 9.285, "c": 5.289}, "sites": [["Li", "1a", 0, 0, 0], ["Li", "1b", "1/3", "2/3", 0.4549], ["Pt", "1c", "2/3", "1/3", 0.553], ["I", "3d", 0.0072, 0.3612, 0.9132], ["I", "3d", 0.3048, 0.3024, 0.4236], ["O", "3d", 0.057, 0.2149, 0.7768], ["O", "3d", 0.1135, 0.5337, 0.6994], ["O", "3d", 0.1717, 0.7229, 0.2343], ["O", "3d", 0.2189, 0.1233, 0.2195], ["O", "3d", 0.463, 0.2088, 0.7655], ["O", "3d", 0.5294, 0.3875, 0.3231]], "relaxed_in": "r²SCAN", "starting_structure": "a guess, made by putting other elements into another crystal's structure, and relaxing or resizing it with learned potentials"}, "values": {"host_band_gap_eV": 3.54, "stable_charges": [2, 0, -2], "transition_levels": [{"charges": "+2/0", "above_valence_band_eV": 1.23, "below_conduction_band_eV": 2.3}, {"charges": "0/-2", "above_valence_band_eV": 2.42, "below_conduction_band_eV": 1.11}]}, "ground_state": {"method": "r²SCAN", "program": "our DFT code", "energy_above_hull_meV_per_atom": 0, "magnetic_order": "none"}, "notes_on_the_results": {"notes": ["VASP then ran HSE06 on six of the defect's structures and on the perfect cell, with the atoms held. Those are the states that were stable in r²SCAN or might become so, and the hybrid hasn't tested any other charge. The valence-band top is the perfect cell's highest level, moved by r²SCAN's step from its k-point to the true top, and the gap of 3.5 eV is HSE06's by our DFT code. These values leave out spin–orbit coupling, which narrows the ground state's gap by 0.04 eV.", "As the Fermi level rises through the gap, the defect's charge goes from +2 to 0, then −2. (+2/0) lies 1.23 eV above the valence-band top and 2.30 eV below the conduction-band bottom. It takes more than one electron at once (negative U), and there the charge +1 lies 0.13 eV higher. (0/−2) lies 2.42 eV above the valence-band top and 1.11 eV below the conduction-band bottom. It takes more than one electron at once (negative U), and there the charge −1 lies 0.67 eV higher.", "Counting from the valence-band top, the study from r²SCAN's energies, in the same gap, has (+2/0) at 1.18 eV; (0/−2) at 2.35 eV.", "At a charge of −2, it has 1 I at 1.83 Å, and one O atom has moved 1.2 Å away from it. At a charge of 0, it has 1 O at 1.42 Å. At a charge of +2, with two unpaired electrons and 93% of the atoms' spin on two O, it has 1 O at 1.24 Å, and one I atom has moved 0.8 Å away from it.", "At a charge of +2, HSE06 leaves a force of 1.6 eV/Å, net of any in the perfect cell, on an atom, so that state might gain up to some tenths of an eV by relaxing.", "Not every starting structure settled in the search for a distortion that traps a hole at a charge of −2, so a lower state at a charge of −1 may have been missed."], "on_the_method": {"known_error": "This sort of defect wasn't checked systematically, but donors' levels deeper than 0.1 eV were 0.3 eV from measured ones on average, and anion vacancies' 0.5 eV."}}, "run_times": {"this_property": ["Our DFT code, r²SCAN single point (27 atoms, 36 k-points): 47 s on 4 vCPUs (Intel Xeon).", "Our DFT code, HSE06 single point with band energies (27 atoms, 36 k-points, bands at 4 k-points): 3.2 min on 16 vCPUs (AMD EPYC).", "Our DFT code, r²SCAN single point with band energies (27 atoms, 48 k-points, bands at 4 k-points): 47 s on 4 vCPUs (Intel Xeon).", "Our DFT code, r²SCAN DFPT Γ-point phonons, permittivity and Born charges with their ground state (27 atoms, 36 k-points, further k-points of its own for the field's response): 3.4 min on 16 vCPUs (Intel Xeon).", "pydefect, finite-size charge corrections, 32 runs: 2 to 3 s each on 4 vCPUs, summing to 70 s.", "Its runs, timed or not, include those on the perfect crystal, and the semilocal search for the defect's structures."]}}